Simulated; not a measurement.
{"series": "dissociative adsorption, as the strain changes (reaction: Si₂H₆(g) → Si₂H₅* + H*; crystal: Si; face: (001)-2×1; cover of the other sites: none; at the two atoms of one dimer (bare Si and bare Si))", "what_changes": "the strain", "about": "These values are gathered from the members' own records, and the series may have further members that aren't given here. A pair of members is compared in the methods that have both. The methods disagree on it if two put it in opposite orders, each by more than any stated margin, and it's otherwise too close to tell if one is within that margin. Signs are counted likewise. A percentage is null where the mean size is within the margin. Agreement between methods doesn't show that they're right.", "quantities": [{"quantity": "the barrier from the lowest earlier minimum on the surface to the saddle, in eV", "methods_and_checks": ["Plane-wave PAW DFT on slabs in the DFT code, with no zero-point terms. A learned potential proposed the structures, r²SCAN+rVV10 converged them, and any other method is a single point on those. This sort of step missed our check against measurements. Against 3 measured activation energies of hydrides' and HCl's sticking on Si(001) and Ge(001), with zero-point terms added and the lowest of our mechanisms for each, r²SCAN+rVV10 was off by 0.33 eV on average (98% of their mean size), and too low in each. On the same structures the error was 0.26 eV (77%) in HSE06-D3(BJ), 0.21 eV (62%) in rev-vdW-DF2, 0.19 eV (57%) in RPBE. An apparent activation energy of sticking is only a rough measure of the saddle's energy from the gas. RPBE has no dispersion term, so can put a state that dispersion binds, as it does a large adsorbed molecule, far too high. The methods' agreement is therefore also counted without it."], "members": [{"member": "strained by −3.0% in its plane", "r²SCAN+rVV10": 0.18, "HSE06-D3(BJ)": 0.22, "rev-vdW-DF2": 0.28, "RPBE": 0.25}, {"member": "strained by −1.5% in its plane", "r²SCAN+rVV10": 0.18, "HSE06-D3(BJ)": 0.23, "rev-vdW-DF2": 0.26, "RPBE": 0.2}, {"member": "none", "r²SCAN+rVV10": 0.17, "HSE06-D3(BJ)": 0.23, "rev-vdW-DF2": 0.26, "RPBE": 0.18}, {"member": "strained by +1.5% in its plane", "note": "Its own record lists a doubt.", "r²SCAN+rVV10": 0.17, "HSE06-D3(BJ)": 0.22, "rev-vdW-DF2": 0.26, "RPBE": 0.16}, {"member": "strained by +3.0% in its plane", "r²SCAN+rVV10": 0.13, "HSE06-D3(BJ)": 0.18, "rev-vdW-DF2": 0.21, "RPBE": 0.0}], "agreement": {"margin": 0.03, "all methods but RPBE": {"on_each_member's_sign": {"agree": 5, "disagree": 0}, "on_each_pair's_order": {"agree": 4, "disagree": 0, "too_close_to_tell": 6}}, "all methods": {"on_each_member's_sign": {"agree": 4, "disagree": 0, "too_close_to_tell": 1}, "on_each_pair's_order": {"agree": 4, "disagree": 0, "too_close_to_tell": 6}}, "HSE06-D3(BJ) against r²SCAN+rVV10": {"on_each_member's_sign": {"agree": 5, "disagree": 0}, "on_each_pair's_order": {"agree": 4, "disagree": 0, "too_close_to_tell": 6}, "mean_difference": 0.05, "mean_absolute_difference_as_percent_of_the_mean_size": 30.1, "mean_absolute_difference_in_changes_between_members_as_percent_of_their_mean_size": null}, "rev-vdW-DF2 against r²SCAN+rVV10": {"on_each_member's_sign": {"agree": 5, "disagree": 0}, "on_each_pair's_order": {"agree": 4, "disagree": 0, "too_close_to_tell": 6}, "mean_difference": 0.088, "mean_absolute_difference_as_percent_of_the_mean_size": 53.0, "mean_absolute_difference_in_changes_between_members_as_percent_of_their_mean_size": null}, "RPBE against r²SCAN+rVV10": {"on_each_member's_sign": {"agree": 4, "disagree": 0, "too_close_to_tell": 1}, "on_each_pair's_order": {"agree": 4, "disagree": 0, "too_close_to_tell": 6}, "mean_difference": -0.008, "mean_absolute_difference_as_percent_of_the_mean_size": 28.9, "mean_absolute_difference_in_changes_between_members_as_percent_of_their_mean_size": null}}}, {"quantity": "the largest rise on the whole way from the reactants to the products, any desorption included, in eV", "methods_and_checks": ["Plane-wave PAW DFT on slabs in the DFT code, with no zero-point terms. A learned potential proposed the structures, r²SCAN+rVV10 converged them, and any other method is a single point on those. This sort of step missed our check against measurements. Against 3 measured activation energies of hydrides' and HCl's sticking on Si(001) and Ge(001), with zero-point terms added and the lowest of our mechanisms for each, r²SCAN+rVV10 was off by 0.33 eV on average (98% of their mean size), and too low in each. On the same structures the error was 0.26 eV (77%) in HSE06-D3(BJ), 0.21 eV (62%) in rev-vdW-DF2, 0.19 eV (57%) in RPBE. An apparent activation energy of sticking is only a rough measure of the saddle's energy from the gas. RPBE has no dispersion term, so can put a state that dispersion binds, as it does a large adsorbed molecule, far too high. The methods' agreement is therefore also counted without it."], "members": [{"member": "strained by −3.0% in its plane", "r²SCAN+rVV10": 0.18, "HSE06-D3(BJ)": 0.22, "rev-vdW-DF2": 0.28, "RPBE": 0.37}, {"member": "strained by −1.5% in its plane", "r²SCAN+rVV10": 0.18, "HSE06-D3(BJ)": 0.23, "rev-vdW-DF2": 0.26, "RPBE": 0.34}, {"member": "none", "r²SCAN+rVV10": 0.17, "HSE06-D3(BJ)": 0.23, "rev-vdW-DF2": 0.26, "RPBE": 0.31}, {"member": "strained by +1.5% in its plane", "note": "Its own record lists a doubt.", "r²SCAN+rVV10": 0.17, "HSE06-D3(BJ)": 0.22, "rev-vdW-DF2": 0.26, "RPBE": 0.28}, {"member": "strained by +3.0% in its plane", "r²SCAN+rVV10": 0.13, "HSE06-D3(BJ)": 0.18, "rev-vdW-DF2": 0.21, "RPBE": 0.14}], "agreement": {"margin": 0.03, "all methods but RPBE": {"on_each_member's_sign": {"agree": 5, "disagree": 0}, "on_each_pair's_order": {"agree": 4, "disagree": 0, "too_close_to_tell": 6}}, "all methods": {"on_each_member's_sign": {"agree": 5, "disagree": 0}, "on_each_pair's_order": {"agree": 4, "disagree": 0, "too_close_to_tell": 6}}, "HSE06-D3(BJ) against r²SCAN+rVV10": {"on_each_member's_sign": {"agree": 5, "disagree": 0}, "on_each_pair's_order": {"agree": 4, "disagree": 0, "too_close_to_tell": 6}, "mean_difference": 0.05, "mean_absolute_difference_as_percent_of_the_mean_size": 30.1, "mean_absolute_difference_in_changes_between_members_as_percent_of_their_mean_size": null}, "rev-vdW-DF2 against r²SCAN+rVV10": {"on_each_member's_sign": {"agree": 5, "disagree": 0}, "on_each_pair's_order": {"agree": 4, "disagree": 0, "too_close_to_tell": 6}, "mean_difference": 0.088, "mean_absolute_difference_as_percent_of_the_mean_size": 53.0, "mean_absolute_difference_in_changes_between_members_as_percent_of_their_mean_size": null}, "RPBE against r²SCAN+rVV10": {"on_each_member's_sign": {"agree": 5, "disagree": 0}, "on_each_pair's_order": {"agree": 4, "disagree": 0, "too_close_to_tell": 6}, "mean_difference": 0.122, "mean_absolute_difference_as_percent_of_the_mean_size": 73.5, "mean_absolute_difference_in_changes_between_members_as_percent_of_their_mean_size": null}}}, {"quantity": "the saddle's energy from the gas, in eV", "methods_and_checks": ["Plane-wave PAW DFT on slabs in the DFT code, with no zero-point terms. A learned potential proposed the structures, r²SCAN+rVV10 converged them, and any other method is a single point on those. This sort of step missed our check against measurements. Against 3 measured activation energies of hydrides' and HCl's sticking on Si(001) and Ge(001), with zero-point terms added and the lowest of our mechanisms for each, r²SCAN+rVV10 was off by 0.33 eV on average (98% of their mean size), and too low in each. On the same structures the error was 0.26 eV (77%) in HSE06-D3(BJ), 0.21 eV (62%) in rev-vdW-DF2, 0.19 eV (57%) in RPBE. An apparent activation energy of sticking is only a rough measure of the saddle's energy from the gas. RPBE has no dispersion term, so can put a state that dispersion binds, as it does a large adsorbed molecule, far too high. The methods' agreement is therefore also counted without it."], "members": [{"member": "strained by −3.0% in its plane", "r²SCAN+rVV10": -0.45, "HSE06-D3(BJ)": -0.62, "rev-vdW-DF2": -0.32, "RPBE": 0.37}, {"member": "strained by −1.5% in its plane", "r²SCAN+rVV10": -0.45, "HSE06-D3(BJ)": -0.61, "rev-vdW-DF2": -0.33, "RPBE": 0.34}, {"member": "none", "r²SCAN+rVV10": -0.46, "HSE06-D3(BJ)": -0.6, "rev-vdW-DF2": -0.35, "RPBE": 0.31}, {"member": "strained by +1.5% in its plane", "note": "Its own record lists a doubt.", "r²SCAN+rVV10": -0.46, "HSE06-D3(BJ)": -0.6, "rev-vdW-DF2": -0.36, "RPBE": 0.28}, {"member": "strained by +3.0% in its plane", "r²SCAN+rVV10": -0.49, "HSE06-D3(BJ)": -0.63, "rev-vdW-DF2": -0.4, "RPBE": 0.14}], "agreement": {"margin": 0.03, "all methods but RPBE": {"on_each_member's_sign": {"agree": 5, "disagree": 0}, "on_each_pair's_order": {"agree": 0, "disagree": 0, "too_close_to_tell": 10}}, "all methods": {"on_each_member's_sign": {"agree": 0, "disagree": 5}, "on_each_pair's_order": {"agree": 0, "disagree": 0, "too_close_to_tell": 10}}, "HSE06-D3(BJ) against r²SCAN+rVV10": {"on_each_member's_sign": {"agree": 5, "disagree": 0}, "on_each_pair's_order": {"agree": 0, "disagree": 0, "too_close_to_tell": 10}, "mean_difference": -0.15, "mean_absolute_difference_as_percent_of_the_mean_size": 32.5, "mean_absolute_difference_in_changes_between_members_as_percent_of_their_mean_size": null}, "rev-vdW-DF2 against r²SCAN+rVV10": {"on_each_member's_sign": {"agree": 5, "disagree": 0}, "on_each_pair's_order": {"agree": 2, "disagree": 0, "too_close_to_tell": 8}, "mean_difference": 0.11, "mean_absolute_difference_as_percent_of_the_mean_size": 23.8, "mean_absolute_difference_in_changes_between_members_as_percent_of_their_mean_size": null}, "RPBE against r²SCAN+rVV10": {"on_each_member's_sign": {"agree": 0, "disagree": 5}, "on_each_pair's_order": {"agree": 2, "disagree": 0, "too_close_to_tell": 8}, "mean_difference": 0.75, "mean_absolute_difference_as_percent_of_the_mean_size": 162.3, "mean_absolute_difference_in_changes_between_members_as_percent_of_their_mean_size": null}}}, {"quantity": "the adsorption energy, in eV", "methods_and_checks": ["Plane-wave PAW DFT on slabs in the DFT code, with no zero-point terms. A learned potential proposed the structures, r²SCAN+rVV10 converged them, and any other method is a single point on those. This sort of step missed our check against measurements. Against 3 measured activation energies of hydrides' and HCl's sticking on Si(001) and Ge(001), with zero-point terms added and the lowest of our mechanisms for each, r²SCAN+rVV10 was off by 0.33 eV on average (98% of their mean size), and too low in each. On the same structures the error was 0.26 eV (77%) in HSE06-D3(BJ), 0.21 eV (62%) in rev-vdW-DF2, 0.19 eV (57%) in RPBE. An apparent activation energy of sticking is only a rough measure of the saddle's energy from the gas. RPBE has no dispersion term, so can put a state that dispersion binds, as it does a large adsorbed molecule, far too high. The methods' agreement is therefore also counted without it."], "members": [{"member": "strained by −3.0% in its plane", "r²SCAN+rVV10": -0.62, "HSE06-D3(BJ)": -0.84, "rev-vdW-DF2": -0.6, "RPBE": 0.12}, {"member": "strained by −1.5% in its plane", "r²SCAN+rVV10": -0.63, "HSE06-D3(BJ)": -0.84, "rev-vdW-DF2": -0.6, "RPBE": 0.15}, {"member": "none", "r²SCAN+rVV10": -0.63, "HSE06-D3(BJ)": -0.83, "rev-vdW-DF2": -0.61, "RPBE": 0.14}, {"member": "strained by +1.5% in its plane", "note": "Its own record lists a doubt.", "r²SCAN+rVV10": -0.63, "HSE06-D3(BJ)": -0.82, "rev-vdW-DF2": -0.62, "RPBE": 0.12}, {"member": "strained by +3.0% in its plane", "r²SCAN+rVV10": -0.62, "HSE06-D3(BJ)": -0.81, "rev-vdW-DF2": -0.61, "RPBE": 0.13}], "agreement": {"margin": 0.03, "all methods but RPBE": {"on_each_member's_sign": {"agree": 5, "disagree": 0}, "on_each_pair's_order": {"agree": 0, "disagree": 0, "too_close_to_tell": 10}}, "all methods": {"on_each_member's_sign": {"agree": 0, "disagree": 5}, "on_each_pair's_order": {"agree": 0, "disagree": 0, "too_close_to_tell": 10}}, "HSE06-D3(BJ) against r²SCAN+rVV10": {"on_each_member's_sign": {"agree": 5, "disagree": 0}, "on_each_pair's_order": {"agree": 0, "disagree": 0, "too_close_to_tell": 10}, "mean_difference": -0.202, "mean_absolute_difference_as_percent_of_the_mean_size": 32.3, "mean_absolute_difference_in_changes_between_members_as_percent_of_their_mean_size": null}, "rev-vdW-DF2 against r²SCAN+rVV10": {"on_each_member's_sign": {"agree": 5, "disagree": 0}, "on_each_pair's_order": {"agree": 0, "disagree": 0, "too_close_to_tell": 10}, "mean_difference": 0.018, "mean_absolute_difference_as_percent_of_the_mean_size": 2.9, "mean_absolute_difference_in_changes_between_members_as_percent_of_their_mean_size": null}, "RPBE against r²SCAN+rVV10": {"on_each_member's_sign": {"agree": 0, "disagree": 5}, "on_each_pair's_order": {"agree": 0, "disagree": 0, "too_close_to_tell": 10}, "mean_difference": 0.758, "mean_absolute_difference_as_percent_of_the_mean_size": 121.1, "mean_absolute_difference_in_changes_between_members_as_percent_of_their_mean_size": null}}}, {"quantity": "the reaction energy, in eV", "methods_and_checks": ["Plane-wave PAW DFT on slabs in the DFT code, with no zero-point terms. A learned potential proposed the structures, r²SCAN+rVV10 converged them, and any other method is a single point on those. This sort of step missed our check against measurements. Against 3 measured activation energies of hydrides' and HCl's sticking on Si(001) and Ge(001), with zero-point terms added and the lowest of our mechanisms for each, r²SCAN+rVV10 was off by 0.33 eV on average (98% of their mean size), and too low in each. On the same structures the error was 0.26 eV (77%) in HSE06-D3(BJ), 0.21 eV (62%) in rev-vdW-DF2, 0.19 eV (57%) in RPBE. An apparent activation energy of sticking is only a rough measure of the saddle's energy from the gas. RPBE has no dispersion term, so can put a state that dispersion binds, as it does a large adsorbed molecule, far too high. The methods' agreement is therefore also counted without it."], "members": [{"member": "strained by −3.0% in its plane", "r²SCAN+rVV10": -2.53, "HSE06-D3(BJ)": -2.71, "rev-vdW-DF2": -2.3, "RPBE": -1.59}, {"member": "strained by −1.5% in its plane", "r²SCAN+rVV10": -2.51, "HSE06-D3(BJ)": -2.68, "rev-vdW-DF2": -2.28, "RPBE": -1.56}, {"member": "none", "r²SCAN+rVV10": -2.54, "HSE06-D3(BJ)": -2.69, "rev-vdW-DF2": -2.3, "RPBE": -1.59}, {"member": "strained by +1.5% in its plane", "note": "Its own record lists a doubt.", "r²SCAN+rVV10": -2.62, "HSE06-D3(BJ)": -2.77, "rev-vdW-DF2": -2.39, "RPBE": -1.67}, {"member": "strained by +3.0% in its plane", "r²SCAN+rVV10": -2.58, "HSE06-D3(BJ)": -2.72, "rev-vdW-DF2": -2.36, "RPBE": -1.71}], "agreement": {"margin": 0.03, "all methods but RPBE": {"on_each_member's_sign": {"agree": 5, "disagree": 0}, "on_each_pair's_order": {"agree": 4, "disagree": 0, "too_close_to_tell": 6}}, "all methods": {"on_each_member's_sign": {"agree": 5, "disagree": 0}, "on_each_pair's_order": {"agree": 4, "disagree": 1, "too_close_to_tell": 5}}, "HSE06-D3(BJ) against r²SCAN+rVV10": {"on_each_member's_sign": {"agree": 5, "disagree": 0}, "on_each_pair's_order": {"agree": 5, "disagree": 0, "too_close_to_tell": 5}, "mean_difference": -0.158, "mean_absolute_difference_as_percent_of_the_mean_size": 6.2, "mean_absolute_difference_in_changes_between_members_as_percent_of_their_mean_size": 37.0}, "rev-vdW-DF2 against r²SCAN+rVV10": {"on_each_member's_sign": {"agree": 5, "disagree": 0}, "on_each_pair's_order": {"agree": 6, "disagree": 0, "too_close_to_tell": 4}, "mean_difference": 0.23, "mean_absolute_difference_as_percent_of_the_mean_size": 9.0, "mean_absolute_difference_in_changes_between_members_as_percent_of_their_mean_size": 14.8}, "RPBE against r²SCAN+rVV10": {"on_each_member's_sign": {"agree": 5, "disagree": 0}, "on_each_pair's_order": {"agree": 6, "disagree": 1, "too_close_to_tell": 3}, "mean_difference": 0.932, "mean_absolute_difference_as_percent_of_the_mean_size": 36.5, "mean_absolute_difference_in_changes_between_members_as_percent_of_their_mean_size": 63.0}}}]}